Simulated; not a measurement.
{"formula": "RbFeF4", "space_group": "P4/mbm", "property": "electronic permittivity and Born charges", "method": {"name": "HSE06 perturbation theory, with the ions held, on the structure from r²SCAN+U (U = 2.5 eV on Fe), in its magnetic order", "program": "dft", "known_error": "In our tests of HSE06 on 15 magnetic insulators, beside four in which it gave no value or didn't finish, the electronic permittivity was typically 6% from the measured one, and no crystal's mean error was much over 10%, except in two compounds of Eu, whose values were 20 and 51% too high."}, "notes": ["The indices and the reflectance, at normal incidence, hold well below the gap and above the vibrations, and the polarisability is by Clausius and Mossotti's relation. A single permittivity is a mean over directions, and the single index and the reflectance follow from the mean electronic permittivity. The principal indices are listed lowest first, and the birefringence is their spread.", "Tensors have x along a and y in the plane of a and b, and a Born tensor is that of the atom at its site's listed position, with a row for each direction of the field. An element's sites are numbered in the structure's order.", "The remaining notes are on the crystal's structure and ground state.", "A real form can lie above another if it is made at high pressure or temperature. DFT can also misrank two forms, as r²SCAN puts rutile above anatase, and hcp Co above bcc.", "In our tests on five chlorides and bromides, the gap in r²SCAN with a U was up to 1.5 eV too narrow. We have tested no fluoride, whose gap may be several eV too narrow.", "r²SCAN+U can choose the wrong magnetic order, or give one to a crystal that really has none."], "caution": "Some of these results are doubtful; see the notes after them.", "values": {"electronic_permittivity": 2.3, "refractive_index": 1.52, "principal_refractive_indices": [1.517, 1.518, 1.518], "birefringence": 0.001, "reflectance_below_the_gap": 0.042, "electronic_polarisability_Å3_per_formula_unit": 6.7, "electronic_permittivity_tensor": [[2.3, 0, 0], [0, 2.3, 0], [0, 0, 2.3]], "born_charges_e": [{"site": "Rb", "mean": 1.27, "tensor": [[1.25, 0.01, 0], [0.01, 1.25, 0], [0, 0, 1.32]]}, {"site": "Fe", "mean": 3.53, "tensor": [[3.62, -0.27, 0], [0.27, 3.62, 0], [0, 0, 3.35]]}, {"site": "F1", "mean": -1.16, "tensor": [[-0.89, 0.03, 0], [-0.03, -0.89, 0], [0, 0, -1.7]]}, {"site": "F2", "mean": -1.24, "tensor": [[-1.54, 0.78, 0], [0.78, -1.54, 0], [0, 0, -0.64]]}]}, "structure": {"cell": {"a": 5.363, "c": 6.443}, "sites": [["Rb", "2c", 0, 0.5, 0.5], ["Fe", "2a", 0, 0, 0], ["F", "4e", 0, 0, 0.2934], ["F", "4g", 0.1868, 0.6868, 0]], "relaxed_in": "r²SCAN+U (U = 2.5 eV on Fe)", "starting_structure": "a calculated one from the Materials Project"}, "ground_state": {"method": "r²SCAN+U", "program": "dft", "energy_above_hull_meV_per_atom": 7, "magnetic_order": "antiferromagnetic"}, "notes_on_the_results": {"notes": ["The structure's stability wasn't tested in HSE06. In r²SCAN+U a vibration at Γ is imaginary, at 40i cm⁻¹.", "The remaining notes are on the crystal's structure and ground state.", "The crystal lies 7 meV per atom above another structure of this formula, a measured one (COD 1000439) in space group Pbcm."]}, "run_times": {"this_property": ["HSE06 single point (24 atoms, 8 k-points, spin-polarised): 15 s on 16 vCPUs (AMD EPYC).", "HSE06 DFPT permittivity and Born charges with their ground state (24 atoms, 8 k-points, further k-points of its own for the field's response, spin-polarised): 2.0 min on 32 vCPUs (AMD EPYC).", "Together these used 69 vCPU-minutes."]}}